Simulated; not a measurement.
{"material": "amorphous SiO₂/largely crystalline HfO₂ with an oxide layer of 50% Nb and 50% P", "family": "dipole layers between amorphous silica and largely crystalline hafnia", "design": {"dopant": "P", "codopant": "Nb", "share": 50}, "added_cations_1e14_per_cm2": {"Nb": 3.63, "P": 3.63}, "method": "Learned potentials made this structure. NEP89 quenched the two films, and PET-MAD relaxed them, and then, with every mass set to 25 u, melted the middle of the stack at 5000 K, held it at 3200 K for 4.5 ps, cooled it to 1400 K in 9 ps and then to 100 K, and relaxed it. r²SCAN at 500 eV (PAW, Γ point, dipole correction) then relaxed it for up to 12 steps, towards 0.12 eV/Å. Atoms tagged 0 stayed where the potentials put them, and those tagged 2 moved as one body. The undoped stacks' and crystalline oxides' values were calculated beforehand in the DFT code, with the same PAW files. A threshold shift is the vacuum step of a blank, which is the same stack with a layer of HfO₂, less this stack's. In trials with P alone, no chain of bonds joined the silica to the hafnia in 3 of 16 cells. The shift of such a cell is that of two separate faces with the oxide between them, and not of a bonded gate stack.", "check_against_measurements": "This method missed its check: for six elements, differences between mean shifts were 0.32 V off, where 0.25 was allowed and predicting no change gives 0.44. That supports a large change's direction, and not its size. The other quantities are unchecked. No measured shift was compared for Nb. No measured shift was compared for P.", "limits": "There is no silicon channel, gate metal or fixed charge, and the layer was put at the interface by hand. The potentials have no explicit long-range electrostatics. PET-MAD's energies favour large dipoles more than r²SCAN's do, so it probably exaggerates differences between layers. The slab's free faces can set its gap. The melt's height is fixed by an assumed volume for each oxide, which the added thickness mostly repeats.", "note": "This is one small glass. Its step scatters from glass to glass by 0.6 to 1.2 V, depending on the layer, so only the mean of many is a prediction. A state's shares are as the DFT code divides it among the atoms, and another division would give other shares.", "zero_of_the_shifts": "The blank only adds HfO₂ to HfO₂, which should shift nothing, yet its vacuum step lies 0.26 ± 0.05 V from that of the stack with no layer, for an unknown cause. So the zero of these shifts is unsure by about that much, and those from the blank were mostly more negative than the measured ones.", "threshold_shift_of_all_cells_V": {"mean": -0.368, "standard_error": 0.099, "cells": 125, "mean_from_the_stack_with_no_layer": -0.098}, "r2SCAN": {"vacuum_step_hafnia_less_silica_eV": -1.127, "slab_gap_eV": 3.703, "highest_filled_state_shares": {"Si": 0.0, "O": 0.95, "Hf": 0.05, "Nb": 0.0, "P": 0.0}, "lowest_empty_state_shares": {"Si": 0.0, "O": 0.33, "Hf": 0.03, "Nb": 0.63, "P": 0.0}, "threshold_shift_V": -0.706, "largest_force_left_eV_per_angstrom": 0.059, "dopants": {"Nb": {"effective_coordination_number": 4.77, "oxygen_bond_angstrom": 1.925, "share_of_its_oxygens_on_Si": 0.11, "share_of_its_oxygens_on_Hf": 0.56}, "P": {"effective_coordination_number": 3.97, "oxygen_bond_angstrom": 1.534, "share_of_its_oxygens_on_Si": 0.38, "share_of_its_oxygens_on_Hf": 0.38}}, "Si_O_Si_bridges": 44, "oxygens_on_one_Si": 9, "O_O_bonds": 0}, "structure_from_the_learned_potentials": {"cell_angstrom": [10.5, 10.5, 30.0], "elements": "Si O O O O Si O Si O O O O O O O O Si O O O O Si Si O Si Si Si Si O O O O O O O O O Si O O O Si Si O O O Si O Si Si Si Si O O Si O O O O O O O Si Si O O Si Si O Si O O Hf O O O Hf O O Hf O Hf Hf Hf O O O Hf Hf Hf O O O O O O O O O O O Hf O Hf Hf O O O Hf Hf O Hf O Hf O O O O O Hf Hf O O O O O Hf O O O O Hf Hf O Hf O O O O O O O Hf Hf O O O Nb O P O O O Nb Nb O P O O O P Nb P O O O O O O O O O", "tags": "1111100110011010000000000111011101111111110010011001101101101011000000012121111111212112121212121221222211211111112122222122211122122111222212221111111111111111111111111111", "positions_angstrom": [[2.641, 9.774, 10.964], [6.551, 7.299, 14.546], [6.082, 1.056, 12.225], [2.74, 8.21, 10.584], [3.989, 10.494, 10.422], [8.188, 0.898, 6.881], [1.486, 5.811, 5.232], [5.928, 4.307, 10.513], [8.751, 7.944, 13.011], [5.612, 6.841, 7.228], [10.018, 4.666, 8.491], [0.353, 4.733, 12.483], [0.484, 7.802, 11.594], [2.063, 1.444, 7.852], [8.795, 8.938, 10.476], [3.98, 1.221, 5.903], [5.26, 0.381, 6.474], [0.76, 6.857, 7.547], [5.217, 0.581, 8.074], [10.128, 4.132, 5.985], [8.543, 2.496, 7.208], [6.962, 6.324, 8.027], [1.515, 7.2, 6.141], [6.756, 0.891, 6.069], [4.861, 9.972, 9.183], [1.79, 6.989, 11.034], [9.778, 2.241, 10.741], [6.848, 2.167, 11.256], [9.312, 0.175, 5.907], [4.617, 4.885, 11.283], [9.08, 6.315, 10.952], [2.592, 6.254, 12.2], [3.102, 7.544, 6.355], [8.76, 5.301, 15.344], [6.827, 3.714, 11.802], [2.426, 9.996, 12.546], [6.282, 9.457, 9.818], [1.144, 3.342, 12.875], [1.451, 10.445, 10.118], [10.324, 1.684, 9.32], [6.453, 5.395, 9.381], [5.501, 6.089, 15.088], [1.259, 4.335, 5.945], [4.125, 8.691, 8.49], [1.471, 5.904, 9.843], [7.865, 5.227, 7.162], [2.407, 1.551, 6.222], [7.192, 9.772, 13.647], [9.369, 7.817, 11.509], [0.943, 5.465, 8.368], [9.067, 4.085, 7.24], [7.76, 9.158, 9.222], [5.935, 2.696, 9.952], [0.387, 9.993, 7.771], [7.75, 8.317, 14.23], [5.284, 3.293, 19.291], [1.448, 0.438, 5.526], [8.33, 1.505, 11.062], [4.326, 5.604, 13.976], [7.754, 7.709, 8.46], [0.503, 2.22, 11.822], [8.077, 10.421, 8.226], [9.42, 4.96, 11.763], [3.632, 5.09, 12.596], [0.643, 8.482, 5.588], [5.111, 9.277, 6.15], [0.287, 9.986, 6.148], [4.492, 8.036, 7.033], [2.027, 2.975, 5.488], [0.948, 0.635, 8.772], [1.867, 4.512, 7.448], [2.734, 3.715, 12.744], [8.412, 9.876, 23.23], [3.48, 0.959, 15.45], [4.532, 9.869, 24.716], [3.449, 2.815, 21.145], [9.925, 1.262, 20.581], [3.719, 0.837, 18.643], [8.682, 2.969, 21.158], [1.405, 3.317, 18.398], [0.5, 8.172, 19.197], [4.511, 8.176, 20.553], [0.578, 1.115, 24.327], [1.622, 9.781, 18.44], [7.297, 1.127, 22.946], [0.508, 2.98, 20.16], [8.914, 1.044, 18.971], [5.829, 1.122, 24.34], [9.329, 4.969, 17.235], [3.17, 6.36, 23.236], [3.68, 9.899, 21.147], [1.723, 9.862, 24.754], [6.14, 8.779, 19.794], [4.532, 6.364, 24.717], [3.374, 6.425, 21.046], [1.724, 6.36, 24.754], [8.593, 8.676, 15.595], [6.977, 6.376, 24.768], [1.727, 2.861, 24.753], [3.024, 8.282, 19.192], [4.582, 4.62, 22.752], [0.58, 8.113, 24.331], [4.578, 1.117, 22.755], [0.579, 4.613, 24.33], [0.319, 1.591, 15.831], [7.833, 3.439, 17.144], [4.535, 2.872, 24.709], [2.731, 4.692, 19.25], [4.262, 4.589, 20.543], [9.69, 7.96, 20.687], [0.284, 5.114, 18.711], [4.456, 1.165, 20.552], [5.549, 5.787, 19.483], [9.637, 4.67, 20.576], [9.825, 1.127, 22.743], [0.065, 3.41, 16.883], [9.829, 8.121, 22.747], [4.582, 8.112, 22.758], [9.782, 9.876, 24.701], [5.829, 4.622, 24.342], [8.415, 6.376, 23.235], [1.354, 1.243, 17.548], [7.3, 8.124, 22.95], [6.978, 2.874, 24.762], [6.975, 9.874, 24.759], [8.764, 9.79, 20.995], [1.846, 6.57, 19.355], [6.323, 0.988, 20.34], [2.051, 1.112, 22.939], [9.783, 6.37, 24.708], [2.959, 3.273, 17.065], [8.413, 2.877, 23.231], [3.168, 9.863, 23.237], [0.076, 9.375, 16.987], [7.354, 10.297, 19.147], [0.558, 6.313, 20.906], [9.827, 4.624, 22.746], [2.056, 8.111, 22.946], [7.3, 4.629, 22.951], [2.052, 4.612, 22.94], [8.942, 1.028, 15.988], [9.785, 2.872, 24.703], [5.831, 8.12, 24.344], [3.168, 2.864, 23.232], [8.518, 6.411, 21.092], [2.4, 7.972, 14.72], [1.017, 0.156, 20.075], [4.021, 1.82, 17.01], [8.401, 5.09, 13.008], [6.003, 0.262, 13.569], [6.586, 0.579, 17.385], [8.168, 2.994, 14.462], [2.199, 6.78, 17.094], [6.301, 4.529, 18.212], [2.734, 9.91, 14.427], [4.423, 7.21, 15.916], [9.355, 8.446, 16.967], [5.528, 2.896, 16.736], [8.417, 8.736, 18.144], [9.256, 3.769, 10.706], [7.942, 4.482, 14.344], [7.306, 1.854, 16.204], [2.988, 7.681, 16.166], [6.155, 1.275, 14.689], [9.718, 6.974, 17.028], [1.089, 0.043, 14.758], [2.976, 9.177, 16.651], [4.731, 9.97, 13.684], [0.848, 2.788, 14.344], [8.137, 4.969, 18.93], [5.932, 5.553, 16.698], [6.458, 4.772, 14.495]]}, "structure_after_r2SCAN": {"cell_angstrom": [10.5, 10.5, 30.0], "elements": "Si O O O O Si O Si O O O O O O O O Si O O O O Si Si O Si Si Si Si O O O O O O O O O Si O O O Si Si O O O Si O Si Si Si Si O O Si O O O O O O O Si Si O O Si Si O Si O O Hf O O O Hf O O Hf O Hf Hf Hf O O O Hf Hf Hf O O O O O O O O O O O Hf O Hf Hf O O O Hf Hf O Hf O Hf O O O O O Hf Hf O O O O O Hf O O O O Hf Hf O Hf O O O O O O O Hf Hf O O O Nb O P O O O Nb Nb O P O O O P Nb P O O O O O O O O O", "tags": "1111100110011010000000000111011101111111110010011001101101101011000000012121111111212112121212121221222211211111112122222122211122122111222212221111111111111111111111111111", "positions_angstrom": [[2.634, 9.792, 10.914], [6.528, 7.437, 14.374], [6.003, 1.054, 12.022], [2.749, 8.234, 10.535], [3.968, 10.528, 10.38], [8.188, 0.898, 6.881], [1.486, 5.811, 5.232], [5.898, 4.328, 10.454], [8.774, 8.018, 12.938], [5.612, 6.841, 7.228], [10.018, 4.666, 8.491], [0.311, 4.827, 12.314], [0.497, 7.858, 11.545], [2.063, 1.444, 7.852], [8.814, 9.018, 10.435], [3.98, 1.221, 5.903], [5.26, 0.381, 6.474], [0.76, 6.857, 7.547], [5.217, 0.581, 8.074], [10.128, 4.132, 5.985], [8.543, 2.496, 7.208], [6.962, 6.324, 8.027], [1.515, 7.2, 6.141], [6.756, 0.891, 6.069], [4.861, 9.972, 9.183], [1.786, 7.029, 10.994], [9.73, 2.282, 10.656], [6.81, 2.187, 11.139], [9.312, 0.175, 5.907], [4.585, 4.945, 11.175], [9.115, 6.416, 10.781], [2.576, 6.313, 12.167], [3.102, 7.544, 6.355], [8.77, 5.523, 15.075], [6.732, 3.696, 11.764], [2.411, 10.082, 12.465], [6.276, 9.449, 9.814], [1.111, 3.451, 12.722], [1.416, 10.448, 10.113], [10.309, 1.699, 9.26], [6.466, 5.431, 9.374], [5.484, 6.227, 14.914], [1.259, 4.335, 5.945], [4.125, 8.691, 8.49], [1.486, 5.914, 9.826], [7.865, 5.227, 7.162], [2.407, 1.551, 6.222], [7.187, 9.878, 13.472], [9.389, 7.883, 11.44], [0.943, 5.465, 8.368], [9.067, 4.085, 7.24], [7.753, 9.163, 9.207], [5.952, 2.754, 9.819], [0.387, 9.993, 7.771], [7.739, 8.448, 14.106], [5.192, 3.461, 19.041], [1.448, 0.438, 5.526], [8.296, 1.531, 10.981], [4.299, 5.647, 13.873], [7.754, 7.709, 8.46], [0.463, 2.301, 11.719], [8.077, 10.421, 8.226], [9.39, 5.045, 11.581], [3.613, 5.136, 12.496], [0.643, 8.482, 5.588], [5.111, 9.277, 6.15], [0.287, 9.986, 6.148], [4.492, 8.036, 7.033], [2.027, 2.975, 5.488], [0.948, 0.635, 8.772], [1.867, 4.512, 7.448], [2.708, 3.765, 12.579], [8.367, 10.249, 22.923], [3.483, 1.2, 15.229], [4.486, 10.242, 24.409], [3.377, 3.165, 20.85], [9.839, 1.604, 20.279], [3.669, 1.067, 18.39], [8.626, 3.322, 20.85], [1.401, 3.64, 18.148], [0.529, 8.512, 18.956], [4.458, 8.562, 20.284], [0.532, 1.488, 24.02], [1.642, 10.123, 18.244], [7.252, 1.5, 22.64], [0.461, 3.288, 19.873], [8.859, 1.344, 18.647], [5.784, 1.495, 24.033], [9.325, 5.214, 16.974], [3.124, 6.734, 22.929], [3.635, 10.285, 20.837], [1.677, 10.236, 24.447], [6.095, 9.027, 19.463], [4.486, 6.737, 24.41], [3.374, 6.776, 20.735], [1.679, 6.733, 24.448], [8.492, 8.888, 15.502], [6.932, 6.749, 24.461], [1.682, 3.234, 24.446], [3.017, 8.608, 18.903], [4.536, 4.993, 22.445], [0.535, 8.486, 24.024], [4.533, 1.49, 22.448], [0.534, 4.986, 24.023], [0.251, 1.79, 15.655], [7.844, 3.642, 16.902], [4.49, 3.245, 24.402], [2.721, 5.024, 18.972], [4.237, 4.914, 20.258], [9.627, 8.316, 20.351], [0.282, 5.42, 18.435], [4.456, 1.553, 20.258], [5.635, 5.934, 19.237], [9.606, 5.013, 20.276], [9.779, 1.5, 22.436], [0.036, 3.651, 16.658], [9.784, 8.494, 22.44], [4.537, 8.485, 22.451], [9.737, 10.249, 24.394], [5.783, 4.996, 24.035], [8.37, 6.749, 22.929], [1.365, 1.538, 17.322], [7.255, 8.497, 22.643], [6.932, 3.247, 24.455], [6.929, 10.247, 24.452], [8.694, 10.146, 20.708], [1.825, 6.894, 19.096], [6.315, 1.245, 20.08], [2.006, 1.486, 22.632], [9.738, 6.744, 24.402], [2.964, 3.56, 16.818], [8.368, 3.25, 22.924], [3.122, 10.236, 22.93], [0.052, 9.662, 16.768], [7.314, 10.559, 18.885], [0.507, 6.652, 20.619], [9.781, 4.997, 22.439], [2.01, 8.484, 22.639], [7.254, 5.002, 22.644], [2.006, 4.985, 22.634], [8.886, 1.171, 15.732], [9.74, 3.245, 24.396], [5.785, 8.493, 24.038], [3.122, 3.237, 22.925], [8.48, 6.76, 20.783], [2.359, 8.128, 14.522], [0.947, 0.48, 19.836], [3.986, 2.083, 16.778], [8.308, 5.231, 12.756], [5.981, 0.341, 13.408], [6.531, 0.761, 17.123], [8.209, 3.177, 14.26], [2.172, 7.018, 16.893], [6.305, 4.661, 17.968], [2.714, 10.1, 14.326], [4.398, 7.355, 15.716], [9.374, 8.684, 16.805], [5.536, 3.106, 16.5], [8.513, 8.929, 18.07], [9.163, 3.8, 10.603], [7.934, 4.655, 14.132], [7.295, 2.044, 15.971], [2.976, 7.866, 15.938], [6.17, 1.434, 14.444], [9.764, 7.221, 16.798], [1.072, 0.27, 14.6], [3.017, 9.382, 16.385], [4.724, 10.048, 13.606], [0.823, 2.982, 14.21], [8.152, 5.195, 18.659], [5.935, 5.732, 16.507], [6.456, 4.912, 14.327]]}, "run_times": ["melt and quench of 2 cells with the learned potential PET-MAD, 64 runs (172 atoms): 2,159 to 6,848 s each on 4 vCPUs (AMD EPYC, Intel Xeon).", "r²SCAN relaxation, 127 runs (172 atoms): 137 to 785 s each on 16 vCPUs (AMD EPYC, Intel Xeon).", "HSE06 single point, 4 runs (172 atoms): 536 to 922 s each on 16 vCPUs (AMD EPYC, Intel Xeon)."]}